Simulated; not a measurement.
{"molecule": "CF2BrCF2Br", "what": "The cross section and rate for the ionisation of 1,2-dibromotetrafluoroethane by electrons, with its polarisability, in the gas", "formula": "C2Br2F4", "smiles": "BrC(F)(F)C(F)(F)Br", "about": "Each species is calculated as one molecule in vacuum, in its lowest form found. Molecules are chosen to fill series, and some have never been made.", "series": ["The ions of the ethanes XCF2CF2X, in the gas"], "method": {"structure": "The lowest form found of the neutral, a singlet, from starts that the learned potential OrbMol-v2 proposed. It was relaxed in ωB97X-D3(BJ), in PySCF.", "cross_section": "The binary-encounter-Bethe (BEB) model of Kim and Rudd (Phys. Rev. A 50, 3954), a formula with no fitted constant, on the binding and kinetic energies of Hartree–Fock orbitals from PySCF 2.15.1. Those are in def2-TZVP. The level with the largest share (94%) of the orbital that ωB97X-D3(BJ)'s ion lacks is moved to ωB97M-V's vertical ionisation energy, as is any that lies above that, and the others keep Hartree–Fock's energies, which are often too deep. The rates depend strongly on those levels, so they're rougher than the peak. It's the total over all the ions that a collision gives, but leaves out excitation followed by autoionisation. Orbitals of like energies are listed together. Atoms beyond Ne have that basis uncontracted, and SBKJC core potentials, after Huo and Kim (Chem. Phys. Lett. 319, 576). Ionisation from those cores is left out.", "on_G₀W₀'s_levels": "The same sum, on ωB97X-D3(BJ)'s orbitals in that basis, with their binding energies from PySCF's G₀W₀ (density-fitted, by analytic continuation), and with no level moved. Each estimates a band of the photoelectron spectrum, without spin–orbit coupling, though beyond about 20 eV a real band often breaks up into satellites. Levels that DFT puts deeper than 40 eV only keep DFT's energies, and are marked so. A level's make-up is Löwdin's, in the free atoms' orbitals.", "dipole_and_polarisability": "ωB97M-V without its VV10 term, in PySCF, with all electrons in x2c-TZVPPall and diffuse functions. The polarisability is the electronic part alone, from the dipole in small static fields."}, "checks_against_measurements": ["On 13 measured peak cross sections of main-group molecules (etchants, CO2 and halides of Si, Ga, Ge and Sn), BEB on Hartree–Fock's levels is off by a mean of 1.54 Å² (20.6%), and it misses the limits that were set beforehand (20% in values, 50% in their differences, and 85% of those with the right sign). Its mean signed error is -9.8%, and its largest is 3.71 Å². Its differences between related molecules are 38% off, and 10 of the 11 that are clearly not zero have the right sign. On those 13, BEB on G₀W₀'s levels is off by 22.7%, and misses the limits too. On 7 more (alcohols, oxides of nitrogen and C2H2), which are too few to judge, the two are off by 12.5% and 20.6%, or 16.1% and 19.5% with a rough value for SiMe4.", "The rates, and the cross sections away from the peak, aren't checked.", "On 240 measured photoelectron bands up to 20 eV, of 50 small closed-shell molecules with no metal (matched in order), G₀W₀ is off by a mean of 0.24 eV (1.6%) and at most 1.0 eV, which passes the limit of 3% that was set beforehand. On 58 measured first bands of closed shells, many with heavy atoms, G₀W₀ is off by a mean of 0.15 eV (1.3%) and at most 0.5 eV, which passes the limit of 3% that was set beforehand. Radicals' aren't checked.", "On 16 measured polarisabilities (of hydrides, halides, three metallocenes and OsO4), ωB97M-V is off by a mean of 0.31 Å³ (3.6%), which passes the limit of 6% that was set beforehand, as do its trends. Its mean signed error is -2.2%, and its largest is 0.93 Å³. Its differences between related molecules are 11% off, and 23 of the 23 that are clearly not zero have the right sign."], "vertical_ionisation_energy_eV": {"ωB97M-V": 11.35, "PBE0-D3(BJ)": 10.86, "r²SCAN-D4": 10.61, "B2GP-PLYP-D3(BJ)": 11.16, "CCSD(T)": 11.39}, "Hartree–Fock_orbitals_[binding_eV,kinetic_eV,electrons]": [[12.1, 21.3, 2, "moved to the ionisation energy"], [12.3, 21.3, 4], [12.6, 19.3, 2], [14.0, 46.2, 2], [15.9, 51.4, 2], [17.6, 75.0, 2], [18.7, 92.8, 4], [19.6, 87.3, 4], [20.3, 84.9, 2], [21.3, 71.5, 2], [21.8, 61.6, 2], [21.9, 79.5, 2], [22.9, 75.5, 2], [23.4, 66.9, 2], [25.2, 75.7, 2], [27.5, 39.6, 2], [30.2, 20.0, 2], [31.2, 40.3, 2], [45.2, 105.3, 4], [47.1, 94.5, 4], [313.3, 436.4, 4], [717.5, 1013.4, 8]], "BEB_cross_section_Å²": {"12 eV": 0.0775, "15 eV": 1.24, "20 eV": 3.46, "30 eV": 7.41, "50 eV": 11.4, "70 eV": 12.8, "100 eV": 13.0, "200 eV": 11.1, "500 eV": 6.92, "1000 eV": 4.32}, "its_peak": {"eV": 90, "Å²": 13.0}, "BEB_rate_coefficient_for_Maxwellian_electrons_m³_per_s": {"kT = 2 eV": {"value": 1.6e-16, "with_the_methods'_highest_and_lowest_ionisation_energies": [1.6e-16, 1.9e-16]}, "kT = 3 eV": {"value": 1.6e-15, "with_the_methods'_highest_and_lowest_ionisation_energies": [1.6e-15, 1.8e-15]}, "kT = 5 eV": {"value": 1.2e-14, "with_the_methods'_highest_and_lowest_ionisation_energies": [1.2e-14, 1.3e-14]}, "kT = 10 eV": {"value": 7.4e-14, "with_the_methods'_highest_and_lowest_ionisation_energies": [7.4e-14, 7.7e-14]}}, "on_G₀W₀'s_levels": {"G₀W₀_levels_[binding_eV,kinetic_eV,electrons,make-up]": [[11.5, 22.4, 2, "97% Br 4p"], [11.7, 25.2, 2, "93% Br 4p"], [11.8, 22.2, 2, "95% Br 4p"], [12.0, 19.8, 2, "96% Br 4p"], [13.0, 57.9, 2, "40% F 2p, 37% Br 4p"], [14.6, 63.0, 2, "53% F 2p, 32% Br 4p"], [15.7, 75.1, 2, "71% F 2p"], [15.9, 96.3, 2, "100% F 2p"], [16.3, 91.1, 2, "98% F 2p"], [16.9, 86.8, 4, "98% F 2p"], [17.5, 84.8, 2, "95% F 2p"], [18.7, 64.4, 2, "67% F 2p"], [19.3, 51.2, 2, "45% F 2p"], [19.8, 81.9, 2, "78% F 2p"], [20.7, 77.5, 2, "72% F 2p"], [20.9, 65.2, 2, "60% F 2p, 33% C 2p"], [22.6, 79.5, 2, "61% F 2p"], [24.2, 46.6, 2, "36% Br 4s, 21% C 2p"], [26.4, 19.0, 2, "67% Br 4s, 22% C 2p"], [27.0, 35.6, 2, "49% Br 4s, 20% C 2s"], [38.8, 105.7, 4, "82% F 2s"], [40.7, 93.0, 4, "70% F 2s"], [286.7, 435.9, 4, "100% C 1s", "DFT's"], [675.5, 1012.8, 8, "100% F 1s", "DFT's"]], "BEB_cross_section_Å²": {"12 eV": 0.108, "15 eV": 1.53, "20 eV": 4.23, "30 eV": 8.89, "50 eV": 13.3, "70 eV": 14.7, "100 eV": 14.9, "200 eV": 12.6, "500 eV": 7.81, "1000 eV": 4.86}, "its_peak": {"eV": 88, "Å²": 15.0}, "BEB_rate_coefficient_for_Maxwellian_electrons_m³_per_s": {"kT = 2 eV": 2e-16, "kT = 3 eV": 2e-15, "kT = 5 eV": 1.5e-14, "kT = 10 eV": 8.8e-14}, "agreement": "Its first level, at 11.51 eV, is within 1% of ωB97M-V's vertical ionisation energy without its spin–orbit shift. Its peak is 15% above that on Hartree–Fock's levels, and its rate at kT = 3 eV is 24% above theirs."}, "in_ωB97M-V": {"dipole_moment_D": 0.0, "mean_polarisability_Å³": 10.8}, "atoms_in_ωB97X-D3(BJ)_Å": "Br 0.000 0.000 0.000; C -1.067 1.594 -0.148; F -0.906 2.128 -1.362; F -0.670 2.483 0.768; C -2.570 1.266 0.073; F -2.731 0.731 1.287; F -2.968 0.379 -0.844; Br -3.637 2.861 -0.072", "run_times": ["ωB97X-D3(BJ) relaxations of a neutral species, with its vibrations, and its single points in four functionals and with spin–orbit coupling, and its ions at that structure, its Hartree–Fock orbitals and its dipole in small fields, in PySCF (8 atoms): 731 s on 8 vCPUs (AMD EPYC).", "ωB97X-D3(BJ) single points of a neutral and its cation, with the neutral's Hartree–Fock orbitals and G0W0 levels, in PySCF (8 atoms): 142 s on 8 vCPUs (Intel Xeon)."]}